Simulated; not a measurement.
{"formula": "Fe2Co2Ni2GaAl", "space_group": "P-4m2", "property": "orbital make-up of the electronic states", "method": {"name": "r²SCAN, with Löwdin's projections of the states", "program": "our DFT code", "known_error": "In our tests on 61 crystals, our DFT code and VASP agreed within 0.05 eV on a centre and 1 point on a share nine times in ten, but another choice of orbitals often changes a share by 10 to 60% of itself, and typically moves a centre by 0.1 eV, or by 0.3 for an early metal's d and 0.7 for a metal's p."}, "notes": ["Our DFT code projects the states on free atoms' orbitals, made orthogonal by Löwdin's method, and our own script averages over energy, so counts and shares are approximate.", "A shell's centre is the mean energy of the middle 80% of its filled states, over all its element's atoms, and its marks are the means around their 10% and 90% points. Its count includes its share of the bonds, so a formally empty shell has one too.", "Energies are from the Fermi level, and states are counted down to −12 eV, or −17 for Ga 4s, Ga 4p and Al 3p. A shell may have gaps between its marks, so its centre is a mean and needn't be a level. Weight in a distant band can pull a mark far out, and the centre too.", "Densities of states are of both spins, and are converged to about 5%, except beside narrow peaks and in dips. Those at the Fermi level are averaged over about 0.1 eV, so beside a steep edge they take in its tail.", "The rest of the states lies in shells that aren't named, such as most elements' outer s, or in no orbital, as between the atoms. Most metals' empty p shells aren't projected on, so their neighbours' counts and shares take in part of that weight.", "The remaining notes are on the crystal's structure and ground state.", "r²SCAN puts the magnetic metals Cr, Fe and Co too low in energy beside many of their compounds, so one that has been made can seem unstable, most of all where that element is among its competing phases.", "r²SCAN can give a metal moments that are too large, or that the real one lacks, and can choose the wrong order."], "values": {"filled_shells": {"Fe 3d": {"electrons_per_atom": 6.6, "centre_eV": -3.82, "lower_mark_eV": -5.6, "upper_mark_eV": -1.9}, "Co 3d": {"electrons_per_atom": 7.8, "centre_eV": -2.92, "lower_mark_eV": -4.9, "upper_mark_eV": -1.5}, "Ni 3d": {"electrons_per_atom": 8.8, "centre_eV": -2.83, "lower_mark_eV": -4.6, "upper_mark_eV": -1.6}, "Ga 4s": {"electrons_per_atom": 1.3, "centre_eV": -8.04, "lower_mark_eV": -10.2, "upper_mark_eV": -3.4}, "Ga 4p": {"electrons_per_atom": 2.9, "centre_eV": -4.31, "lower_mark_eV": -7.3, "upper_mark_eV": -1.3}, "Al 3p": {"electrons_per_atom": 2.8, "centre_eV": -4.2, "lower_mark_eV": -7.2, "upper_mark_eV": -1.2}}, "states_at_the_fermi_level_per_eV_per_atom": 0.46, "mean_states_per_eV_per_atom_in_ranges_from_the_fermi_level": {"−1.5 to 0 eV": 0.43, "−0.3 to 0 eV": 0.42, "0 to 0.3 eV": 0.78, "0 to 1.5 eV": 0.92}, "shares_at_the_fermi_level_percent": {"Ni 3d": 34, "Fe 3d": 32, "Co 3d": 9, "Al 3p": 7, "Ga 4p": 6, "Ga 4s": 1, "the rest": 11}, "states_at_the_fermi_level_per_eV_per_atom_of_its_element": {"Fe 3d": 0.59, "Co 3d": 0.16, "Ni 3d": 0.62, "Ga 4s": 0.041, "Ga 4p": 0.24, "Al 3p": 0.25}}, "structure": {"cell": {"a": 4.044, "c": 5.737}, "sites": [["Fe", "1a", 0, 0, 0], ["Fe", "1c", 0.5, 0.5, 0.5], ["Co", "2g", 0, 0.5, 0.2503], ["Ni", "2g", 0, 0.5, 0.7493], ["Ga", "1b", 0.5, 0.5, 0], ["Al", "1d", 0, 0, 0.5]], "relaxed_in": "r²SCAN", "starting_structure": "a calculated one from the Open Quantum Materials Database"}, "ground_state": {"method": "r²SCAN", "program": "our DFT code", "energy_above_hull_meV_per_atom": 61, "magnetic_order": "ferromagnetic"}, "notes_on_the_results": {"notes": ["Within 1.5 eV of the Fermi level the density of states, per eV and atom and averaged over about 0.1 eV, is highest (1.43) at +0.35 eV. It stays above half of that from +0.18 to +1.43 eV. Within 1.5 eV of the Fermi level it is lowest (0.16) at −0.55 eV."]}, "run_times": {"this_property": ["Our DFT code, r²SCAN single point with density of states (8 atoms, 486 k-points, 3,072-point k-mesh for the density of states, spin-polarised): 62 s on 16 vCPUs (AMD EPYC)."]}}